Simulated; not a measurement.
{"formula": "AgIn2SbTe2", "space_group": "Cmc2_1", "property": "point defect", "of": {"defect": "Dy on Ag's site"}, "method": {"name": "HSE06 supercell at one k-point, with the atoms held where r²SCAN+rVV10 left them after a search in PBEsol, and corrected for its size, with the 4f electrons of Dy held in the core, as many as Dy³⁺ has", "program": "VASP 6.6.1, with our DFT code for the band gap and the permittivities, and pydefect 0.10.1 for the correction", "known_error": "This sort of defect wasn't checked systematically, but donors' levels deeper than 0.1 eV were 0.3 eV from measured ones on average, and anion vacancies' 0.5 eV; any level at which the 4f shell of Dy gains or loses an electron is missing, and so is any charge that needs one."}, "notes": ["Charges from +2 to 0 were calculated, in a supercell of 48 atoms whose images lie 10.9 Å apart. There, at one mean-value k-point, away from Γ, VASP relaxed eleven defect structures with PBEsol, and then, with r²SCAN+rVV10, the best at each charge that the defect held. A relaxation stops, often at its first step in the second functional, once it is predicted to gain under 4 meV more in the first or 8 meV in the second, and that gain is counted. One that runs out of steps may have up to 50 meV left. The size correction (after Kumagai and Oba) uses a static permittivity of 13.1 to 16.0 by axis, from our DFT code's perturbation theory with r²SCAN. That functional gives this crystal a direct gap of only 0.37 eV, so the permittivity is a rough one, from a coarse k-mesh that avoids the points of high symmetry.", "Only the nearest neighbours are listed, so longer bonds may be left out.", "The remaining notes are on the crystal's structure and ground state.", "r²SCAN+rVV10 puts Cu's and Ag's filled d levels too high, so such a compound's gap is typically 0.6 to 1.1 eV too narrow, and can close."], "caution": "Some of these results are doubtful; see the notes after them.", "structure": {"cell": {"a": 13.727, "b": 7.895, "c": 7.571}, "sites": [["Ag", "4a", 0, 0.1789, 0], ["In", "8b", 0.154, 0.3202, 0.4859], ["Sb", "4a", 0, 0.1376, 0.3532], ["Te", "8b", 0.168, 0.3369, 0.8666]], "relaxed_in": "r²SCAN+rVV10", "starting_structure": "a calculated one from the Alexandria database"}, "values": {"host_band_gap_eV": 0.47, "stable_charges": [2, 0], "further_charges_may_be_stable": true, "transition_levels": [{"charges": "+2/0", "above_valence_band_eV": 0.42, "below_conduction_band_eV": 0.05}]}, "ground_state": {"method": "r²SCAN+rVV10", "program": "our DFT code", "energy_above_hull_meV_per_atom": 85, "magnetic_order": "none"}, "notes_on_the_results": {"notes": ["VASP then ran HSE06 on three of the defect's structures and on the perfect cell, with the atoms held. Those are the states that were stable in r²SCAN or might become so, and the hybrid hasn't tested any other charge. The valence-band top is the perfect cell's highest level, moved by r²SCAN's step from its k-point to the true top, and the gap of 0.5 eV is HSE06's by our DFT code. These values leave out spin–orbit coupling, which narrows the ground state's gap by 0.08 eV.", "As the Fermi level rises through the gap, the defect's charge goes from +2 to 0. (+2/0) lies 0.42 eV above the valence-band top and 0.05 eV below the conduction-band bottom. It takes more than one electron at once, but there the charge +1 lies 0.02 eV higher by a hydrogen-like estimate, so near that a negative U isn't shown. No negative state was found to be stable in the gap.", "Counting from the valence-band top, the study from r²SCAN+rVV10's energies, in the same gap, has (+2/0) at 0.36 eV.", "At a charge of +2, it has 3 Sb at 2.89 to 3.41 Å, 2 Te at 2.97 Å and 1 Ag at 3.44 Å, where Ag had 2 Sb at 2.69 to 2.73 Å and 2 Te at 2.81 Å, and lies 1.3 Å off the site. At a charge of 0, it has 3 Sb at 2.96 to 3.14 Å, 2 Te at 2.99 Å, 1 Ag at 3.42 Å and 1 In at 3.61 Å, where Ag had 2 Sb at 2.69 to 2.73 Å and 2 Te at 2.81 Å, and lies 1.5 Å off the site, and one Sb atom has moved 1.4 Å towards the defect's site, and two Sb have formed a bond of 2.99 Å.", "The 4f electrons of Dy are held in the core, so any band edge, level or trapping that they would bring is left out. No run was made at a negative charge, since the search stops where PBEsol shows no level of the defect's own for more electrons, so such a state isn't ruled out."]}, "run_times": {"this_property": ["Our DFT code, r²SCAN single point, 2 runs (12 atoms): 17 s (3×3×3 k-mesh) and 32 s (96 k-points) on 4 vCPUs (AMD EPYC).", "Our DFT code, r²SCAN single point with band energies (12 atoms, 72 k-points, bands at 76 k-points): 24 s on 16 vCPUs (AMD EPYC).", "Our DFT code, r²SCAN single point with band energies, 5 runs (12 atoms, 72 k-points): from 34 s (bands at 7 k-points) to 37 s (bands at 10 k-points) on 4 vCPUs (AMD EPYC), summing to 2.9 min.", "Our DFT code, HSE06 single point with band energies, 2 runs (12 atoms, 36 k-points): 3.8 min (bands at 4 k-points) and 5.8 min (bands at 3 k-points) on 16 vCPUs (Intel Xeon).", "Our DFT code, HSE06 single point (12 atoms, 36 k-points): 4.2 min on 16 vCPUs (Intel Xeon).", "Our DFT code, r²SCAN single point with band energies (12 atoms, 60 k-points, bands at 4 k-points): 22 s on 4 vCPUs (Intel Xeon).", "Our DFT code, r²SCAN DFPT permittivity and Born charges with their ground state (12 atoms, 3×3×3 k-mesh): 3.1 min on 16 vCPUs (AMD EPYC).", "Our DFT code, r²SCAN DFPT Γ-point phonons with their ground state (12 atoms, 3×3×3 k-mesh): 54 min on 16 vCPUs (Intel Xeon).", "pydefect, finite-size charge corrections, 10 runs: 2 to 3 s each on 4 vCPUs, summing to 24 s.", "Its runs, timed or not, include those on the perfect crystal, and the semilocal search for the defect's structures."]}}